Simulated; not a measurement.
{"formula": "C9H18N4O2", "space_group": "P-1", "property": "refractive index and optical absorption", "method": {"name": "r²SCAN+rVV10 by independent particles, moved to HSE06's gap, without excitons, local fields, phonons or spin–orbit coupling", "program": "dft", "known_error": "In our tests on three crystals of molecules or rare-gas atoms the refractive index was 6 to 9% too high, partly because their relaxed cells are denser than the measured ones."}, "notes": ["The onsets rest on HSE06's gap, which is too narrow in such crystals, and leave out excitons, which lower a real edge and so take back much of that error, or reverse it. In our two tests, that gap lay 0.3 and 0.4 eV above the measured edge of absorption.", "Coordinates of k are in the reciprocal axes of the conventional cell.", "The remaining notes are on the crystal's structure and ground state.", "In a crystal of molecules, the gap in r²SCAN+rVV10 was typically 35 to 45% narrower than by G₀W₀ in our tests."], "structure": {"cell": {"a": 8.474, "b": 8.493, "c": 8.488, "alpha": 70.86, "beta": 83.01, "gamma": 62.19}, "sites": [["C", "2i", 0.0148, 0.3116, 0.1994], ["C", "2i", 0.0927, 0.7323, 0.2929], ["C", "2i", 0.1127, 0.1007, 0.2676], ["C", "2i", 0.1867, 0.6103, 0.8242], ["C", "2i", 0.2196, 0.8095, 0.1988], ["C", "2i", 0.2168, 0.2128, 0.7007], ["C", "2i", 0.3981, 0.0767, 0.7902], ["C", "2i", 0.4536, 0.6453, 0.71], ["C", "2i", 0.4895, 0.8108, 0.6868], ["H", "2i", 0.0382, 0.3687, 0.2874], ["H", "2i", 0.0672, 0.3618, 0.0801], ["H", "2i", 0.0801, 0.7391, 0.4213], ["H", "2i", 0.1082, 0.0889, 0.0304], ["H", "2i", 0.1273, 0.0261, 0.8085], ["H", "2i", 0.1499, 0.5848, 0.2995], ["H", "2i", 0.19, 0.8118, 0.6093], ["H", "2i", 0.1871, 0.3551, 0.6931], ["H", "2i", 0.2185, 0.2083, 0.5723], ["H", "2i", 0.2556, 0.7757, 0.0818], ["H", "2i", 0.3422, 0.7453, 0.2747], ["H", "2i", 0.3672, 0.2333, 0.3345], ["H", "2i", 0.3969, 0.103, 0.9081], ["H", "2i", 0.4168, 0.9214, 0.5741], ["H", "2i", 0.5022, 0.1059, 0.7145], ["H", "2i", 0.5162, 0.5834, 0.6097], ["H", "2i", 0.5114, 0.5385, 0.8291], ["H", "2i", 0.481, 0.2038, 0.0746], ["O", "2i", 0.1574, 0.0192, 0.4173], ["O", "2i", 0.2698, 0.4703, 0.9424], ["N", "2i", 0.0809, 0.1647, 0.7947], ["N", "2i", 0.142, 0.0118, 0.1548], ["N", "2i", 0.2637, 0.7005, 0.7078], ["N", "2i", 0.4305, 0.8836, 0.8276]], "relaxed_in": "r²SCAN+rVV10", "starting_structure": "a measured one from the Crystallography Open Database"}, "values": {"refractive_index_at_long_wavelengths": 1.63, "electronic_permittivity": 2.67, "refractive_index_at_589_nm": 1.65, "refractive_index_at_589_nm_by_polarisation": {"at 14° from a": 1.62, "at 46° from b": 1.63, "at 40° from c": 1.7}, "birefringence_at_long_wavelengths": 0.081, "birefringence_at_589_nm": 0.086, "abbe_number": 53, "onset_of_direct_absorption_at_1_per_μm_eV": 5.58, "onset_above_band_gap_eV": 0.08, "onset_of_direct_absorption_at_10_per_μm_eV": 6.39, "direct_absorption_at_589_nm_per_μm": 0, "efficiency_of_an_ideal_solar_cell_0.5_μm_thick_by_direct_absorption_percent": 0.0}, "ground_state": {"method": "r²SCAN+rVV10", "program": "dft", "energy_above_hull_meV_per_atom": 130, "magnetic_order": "none"}, "notes_on_the_results": {"notes": ["Every transition is moved up by 1.14 eV, which makes the least direct gap 5.57 eV, as in HSE06. The band gap in HSE06 is 5.51 eV, and without phonons nothing is absorbed between the two.", "The transition across r²SCAN+rVV10's least direct gap, at the zone-boundary point k = (0.5, 0.5, 0), is forbidden or nearly so: its Kane energy 2|p|²/m is under 0.01 eV. The first transition at that point whose mean Kane energy is 1 eV or more lies 1.46 eV higher.", "Some polarisation reaches 1 per μm at 5.57 eV, and at 6.04 eV all of them do, a spread of 0.47 eV. The first polarisation lies at 44° from c and the last perpendicular to the ac plane, 76° apart. In between, the strongest absorption falls back to 0.79 per μm, at 5.88 eV.", "Up to 13 eV, the mean ε₂, smoothed by 0.1 eV, has peaks of 2.4 at 7.1 eV and 1.6 at 9.4 eV.", "The remaining notes are on the crystal's structure and ground state.", "Its volume ends 7% smaller than in the measured structure from which it began. The calculation leaves out thermal and zero-point expansion."]}, "run_times": {"this_property": ["HSE06 single point with band energies (66 atoms, 18 k-points, bands at 6 k-points): 49 s on 32 vCPUs (Intel Xeon).", "r²SCAN+rVV10 single point with independent-particle optics (66 atoms, 48 k-points, 225 bands, k·p interpolation between the k-points): 55 s on 16 vCPUs (Intel Xeon).", "r²SCAN+rVV10 single point with independent-particle optics (66 atoms, 48 k-points, 1 k-point for the optics, 93 empty bands): 47 s on 16 vCPUs (Intel Xeon).", "Together these used 53 vCPU-minutes."]}}